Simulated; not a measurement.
{"stack_from_the_bottom_up": "Rh(111) | about 10 Å of melt-quenched Ta3SiN2 | Rh(111)", "subject": "The electrical resistance and the adhesion of a thin melt-quenched film between two conductors, as at the floor of a via in a chip's wiring.", "series": ["Conductors on both sides of about 10 Å of melt-quenched Ta3SiN2 (what changes is the conductor)", "Liners between two crystals of Rh(111) (what changes is the liner, which is one sheet, a film of about 1 nm, or a few such films)"], "method": {"structure": "Plane-wave PAW r²SCAN in our DFT code, at 0 K, with a smooth cutoff centred on 510 eV and no spin–orbit coupling. The slab has 174 atoms and 75 Å², with vacuum beyond it and a dipole correction. Its crystals share one plane lattice, at which each bulk was relaxed along the normal. Each lead's outer planes keep that bulk's spacing, and the upper ones move as one block. The rest was relaxed with 12 k-points in the plane and 0.2 eV of Gaussian smearing, without spin.", "search": "The film's atoms were placed at random and heated to 4750 K between frozen leads, at a chosen density, on the learned potential PET-MAD-XS. It was cooled at once or within up to 7 ps (with every mass set to 40 u), and then briefly warmed to 700 K with the leads and its thickness free. Of 45 such quenches, PET-MAD picked the lowest that kept both leads whole and were nowhere much ordered, or else the least ordered. r²SCAN relaxed 3, which can order one further, and its lowest is given. So they're small samples of a very fast quench, chosen against order, and neither the film's lowest form nor a deposited film.", "resistance": "Landauer transmission at zero bias between two semi-infinite perfect crystals, from plane-wave PAW DFT in our DFT code, in r²SCAN, PBEsol and LAK (the meta-GGA of Lebeda, Aschebrock and Kümmel), all on one structure. The junction's potential comes from a slab of 294 atoms, with about 15 Å or more of each crystal, k-points that span 38 Å or more, a Gaussian smearing of 0.1 eV and no search for lower electronic states. Each crystal's potential comes from a bulk run of its own. The plane waves fade out smoothly around 510 eV in r²SCAN, 480 eV in PBEsol and 570 eV in LAK. The conductance per area, G, is averaged over the electrons' energies at 300 K, with the atoms at rest, and is summed over 74 inequivalent k-points in r²SCAN, on a fixed mesh of 12×12. With G₁ and G₂ the perfect crystals' ballistic conductances, the specific resistance is 1/G − (1/G₁ + 1/G₂)/2, a formula that takes the arriving electrons' directions to be randomised. 1 fΩ m² is 10⁻¹⁵ Ω m².", "adhesion": "The stack is parted at the weakest rigid cut that was found, which may run through the film, along one of its faces or just inside a lead. The rigid work of separation leaves each half's atoms as they were. The potentials ranked 79 partings, and r²SCAN their best 3. The relaxed work is the same cut's, and is lowered by any energy that the quenched film frees by rearranging, so that cut or another may relax to much less. The whole film is also parted rigidly from each lead, which strips off any of its light atoms that have bonded to that lead, and can leave one with no neighbour. Each half keeps the stack's plane lattice, and for the relaxed work was shaken and relaxed by r²SCAN, with no search for reconstructions. The energies are single points with 24 k-points and 0.15 eV of smearing, extrapolated to none, each with a search for lower electronic states, which tries other magnetic orders in r²SCAN only. PBEsol and RPBE use r²SCAN's structures, scaled evenly to their own mean volume of the two leads."}, "checks_and_errors": {"resistance": "This method missed its lab check. On sharp joins of 27 pairs of elemental metals, the main method differed from the resistances measured in cold, mostly sputtered multilayers by a factor of 1.8 on average, with 16 too high, and several off by over threefold. A magnet counted by a quarter of the sum of its two spins' resistances. Without the 4 pairs that mix most in those samples the mean factor was 1.6. Where two pairs' measurements differ by over 75%, it ordered them rightly 83% of the time. Through a layer of h-BN it was many orders of magnitude under the one measurement, whose transferred sheet may not have been in clean contact. We found no usable measurement for a conducting liner, a residue or a compound's join. As a second code, SIESTA with TBtrans repeated 88 of our smaller junctions in PBEsol, on the same structures and by the same formula. Of those, 53 had a liner or residue, and 81 were drawn at random. It gave no result on 2 more. It hadn't finished 2 more. Our DFT code's whole resistance differed from SIESTA's by a median 1.9%, and by at most 17%.", "adhesion": "Works of adhesion missed our lab check, on 12 similar pairs, nearly all with Cu. Clean cells at 0 K differed from the measurements, most of which were made hot, by 99% of their size on average (10 too high).", "our_tests_of_these_stacks": "In 12 stacks without a quenched film, longer leads with refined k-points moved the resistance by under 4%, but by 9% through graphene, and in eight denser k-points moved the work by under 1%. The other samples show how much the arrangement matters. No wider repeat or slower quench was tried.", "limits": "Each sample is one small periodic patch, whose atoms are at rest. Semilocal functionals can make an oxide or a nitride conduct too well."}, "layers_in_r²SCAN": {"lower Rh": {"crystal": "fcc", "surface_cells": 12, "principal_strains_in_the_plane_percent": [0.0, 0.0], "strain_along_the_normal_percent": 0.0}, "Ta3SiN2": {"atoms": {"Ta": 27, "Si": 9, "N": 18}, "atoms_per_nm2": 71.9, "range_of_their_heights_A": 8.41}, "upper Rh": {"crystal": "fcc", "surface_cells": 12, "principal_strains_in_the_plane_percent": [0.0, 0.0], "strain_along_the_normal_percent": 0.0, "least_angle_between_its_closest_rows_and_those_of_the_crystal_below_deg": 0, "orientation": "the lower lead's"}}, "resistance": {"by_method": {"r²SCAN": {"specific_resistance_fOhm_m2": 3.2, "conductance_per_fOhm_m2": 0.2742, "perfect_crystal's_ballistic_conductance_per_fOhm_m2": 2.22, "percent_of_channels_reflected": 87.6, "change_in_the_resistance_on_every_other_k_point_percent": 0.4}, "PBEsol": {"specific_resistance_fOhm_m2": 2.97, "conductance_per_fOhm_m2": 0.2921, "perfect_crystal's_ballistic_conductance_per_fOhm_m2": 2.2, "percent_of_channels_reflected": 86.7, "change_in_the_resistance_on_every_other_k_point_percent": 0.8}, "LAK": {"specific_resistance_fOhm_m2": 3.38, "conductance_per_fOhm_m2": 0.2611, "perfect_crystal's_ballistic_conductance_per_fOhm_m2": 2.25, "percent_of_channels_reflected": 88.4, "change_in_the_resistance_on_every_other_k_point_percent": -0.2}}, "range_across_methods_as_percent_of_their_mean": 13.1, "what_it_adds_to_a_via_of_10_by_10_nm_in_r²SCAN_ohm": 32.0}, "adhesion": {"the weakest cut": {"rigid_work_of_separation_J_m2": {"r²SCAN": 3.61, "PBEsol": 4.03, "RPBE": 2.88}, "relaxed_work_of_separation_J_m2": {"r²SCAN": 3.44, "PBEsol": 3.89, "RPBE": 2.7}, "where": "The cut leaves the film whole, and tears 12 Rh from the upper lead (whose planes have 12).", "work_functions_of_the_relaxed_faces_in_r²SCAN_eV": {"lower half": 4.81, "upper half": 5.12}}, "lower Rh | Ta3SiN2": {"rigid_work_of_parting_the_whole_film_from_that_lead_J_m2": {"r²SCAN": 4.95, "PBEsol": 5.16, "RPBE": 4.2}}, "Ta3SiN2 | upper Rh": {"rigid_work_of_parting_the_whole_film_from_that_lead_J_m2": {"r²SCAN": 5.64, "PBEsol": 5.84, "RPBE": 4.85}}}, "other_samples": [{"r²SCAN_energy_over_the_given_form_J_m2": 0.066, "r²SCAN_specific_resistance_fOhm_m2": 3.45, "r²SCAN_rigid_work_of_separation_J_m2": 3.5, "r²SCAN_relaxed_work_of_separation_J_m2": 3.33, "notes": ["The film is disordered, apart from any layering.", "The cut leaves the film whole, and tears 12 Rh from the upper lead (whose planes have 12).", "As the halves relaxed, none of the film's 54 atoms moved by over 0.5 Å, and the furthest went 0.3 Å."]}, {"r²SCAN_energy_over_the_given_form_J_m2": 0.111, "r²SCAN_specific_resistance_fOhm_m2": 4.15, "r²SCAN_rigid_work_of_separation_J_m2": 3.64, "r²SCAN_relaxed_work_of_separation_J_m2": 3.37, "notes": ["The film is disordered, apart from any layering.", "The cut leaves the film whole, and tears 12 Rh from the lower lead (whose planes have 12).", "As the halves relaxed, 2 of the film's 54 atoms moved by over 0.5 Å, and the furthest went 0.7 Å."]}], "with_copper_for_comparison": {"Cu(111) | about 10 Å of melt-quenched Ta3SiN2 | Cu(111)": {"specific_resistance_fOhm_m2": {"r²SCAN": 2.6, "PBEsol": 2.48, "LAK": 2.68}, "rigid_work_of_separation_J_m2": {"r²SCAN": 2.78, "PBEsol": 2.98, "RPBE": 2.13}, "notes": ["The cut parts the whole film cleanly from the lower lead."]}}, "bonds_and_charges_in_r²SCAN": {"Ta3SiN2": {"its_atoms": {"Ta": {"atoms": 27, "mean_bader_charge_e": 1.46, "mean_hirshfeld_moment_muB": 0.0}, "Si": {"atoms": 9, "mean_bader_charge_e": 0.16, "mean_hirshfeld_moment_muB": 0.0}, "N": {"atoms": 18, "mean_bader_charge_e": -1.74, "mean_hirshfeld_moment_muB": 0.0}}, "their_neighbours": {"N-N": {"shortest_A": 2.62}, "N-Si": {"shortest_A": 1.78, "within_2.18_A": {"for_each_atom": 0.2, "mean_A": 1.89}}, "N-Rh": {"shortest_A": 2.36, "within_2.56_A": {"for_each_atom": 0.1, "mean_A": 2.36}}, "N-Ta": {"shortest_A": 1.94, "within_2.59_A": {"for_each_atom": 4.5, "mean_A": 2.18}}, "Si-N": {"shortest_A": 1.78, "within_2.18_A": {"for_each_atom": 0.4, "mean_A": 1.89}}, "Si-Si": {"shortest_A": 2.56, "within_2.66_A": {"for_each_atom": 0.4, "mean_A": 2.57}}, "Si-Rh": {"shortest_A": 2.22, "within_3.04_A": {"for_each_atom": 2.3, "mean_A": 2.38}}, "Si-Ta": {"shortest_A": 2.52, "within_3.07_A": {"for_each_atom": 4.7, "mean_A": 2.72}}, "Ta-N": {"shortest_A": 1.94, "within_2.59_A": {"for_each_atom": 3.0, "mean_A": 2.18}}, "Ta-Si": {"shortest_A": 2.52, "within_3.07_A": {"for_each_atom": 1.6, "mean_A": 2.72}}, "Ta-Rh": {"shortest_A": 2.41, "within_3.44_A": {"for_each_atom": 1.4, "mean_A": 2.82}}, "Ta-Ta": {"shortest_A": 2.76, "within_3.48_A": {"for_each_atom": 7.2, "mean_A": 3.12}}}, "the_leads'_atoms_that_it_touches_beyond_that_range": {"Rh": {"atoms": 24, "mean_bader_charge_e": -0.39, "mean_hirshfeld_moment_muB": -0.02}}}, "the leads' deeper relaxed planes": {"lower Rh": {"Rh": {"atoms": 24, "mean_bader_charge_e": -0.01, "mean_hirshfeld_moment_muB": -0.09}}, "upper Rh": {"Rh": {"atoms": 24, "mean_bader_charge_e": -0.01, "mean_hirshfeld_moment_muB": -0.08}}}, "net_bader_charge_e_per_nm2": {"lower Rh": -6.7, "Ta3SiN2": 13.0, "upper Rh": -6.3}}, "notes": ["The film is disordered, apart from any layering: in its most ordered slice of 16 heavy atoms, the strongest Bragg peak off the normal has 0.80 of a lattice's amplitude, against 0.68 for random places.", "Of its 18 N atoms, the lower lead bonds to none and the upper to 1.", "As the halves relaxed, none of the film's 54 atoms moved by over 0.5 Å, and the furthest went 0.5 Å.", "On parting, 2 Rh of the leads moved by over 1 Å (up to 1.1), and the relaxed work includes whatever that rebuilding gains.", "r²SCAN found moments of up to 0.4 μB in the stack, 0.4 μB in the lower half, 0.6 μB in the upper half, 0.7 μB in the rigid lower half and 0.6 μB in the rigid upper half, counting the slab's far faces.", "RPBE found moments of up to 0.3 μB in the rigid lower half, counting the slab's far faces."], "structure": {"about": "The relaxed slab. Its first 24 atoms and its next 24 are perfect crystal, which the lower and the upper lead continue.", "cell_A": [[9.31, 0.0, 0.0], [-4.655, 8.0626, 0.0], [0.0, 0.0, 43.0]], "atoms_A": [["Rh", -3.103, 5.375, 8.694], ["Rh", 1.552, 0.0, 8.694], ["Rh", 1.552, 2.688, 8.694], ["Rh", 1.552, 5.375, 8.694], ["Rh", 6.207, 0.0, 8.694], ["Rh", 6.207, 2.688, 8.694], ["Rh", -0.776, 4.031, 8.694], ["Rh", -0.776, 6.719, 8.694], ["Rh", 3.879, 1.344, 8.694], ["Rh", 3.879, 4.031, 8.694], ["Rh", 3.879, 6.719, 8.694], ["Rh", -0.776, 1.344, 8.694], ["Rh", -3.879, 6.719, 6.5], ["Rh", 0.776, 1.344, 6.5], ["Rh", 0.776, 4.031, 6.5], ["Rh", 0.776, 6.719, 6.5], ["Rh", 5.431, 1.344, 6.5], ["Rh", 5.431, 4.031, 6.5], ["Rh", -1.552, 5.375, 6.5], ["Rh", 3.103, 0.0, 6.5], ["Rh", 3.103, 2.688, 6.5], ["Rh", 3.103, 5.375, 6.5], ["Rh", 7.758, 0.0, 6.5], ["Rh", -1.552, 2.688, 6.5], ["Rh", 1.484, 6.546, 33.761], ["Rh", 6.139, 1.171, 33.761], ["Rh", 6.139, 3.858, 33.761], ["Rh", -3.171, 6.546, 33.761], ["Rh", 1.484, 1.171, 33.761], ["Rh", 1.484, 3.858, 33.761], ["Rh", 3.812, 5.202, 33.761], ["Rh", 3.812, 7.889, 33.761], ["Rh", -0.843, 2.514, 33.761], ["Rh", -0.843, 5.202, 33.761], ["Rh", -0.843, 7.889, 33.761], ["Rh", 3.812, 2.514, 33.761], ["Rh", 2.26, 5.202, 35.956], ["Rh", 2.26, 7.889, 35.956], ["Rh", 6.915, 2.514, 35.956], ["Rh", -2.395, 5.202, 35.956], ["Rh", -2.395, 7.889, 35.956], ["Rh", 2.26, 2.514, 35.956], ["Rh", 4.587, 3.858, 35.956], ["Rh", 4.587, 6.546, 35.956], ["Rh", -0.068, 1.171, 35.956], ["Rh", -0.068, 3.858, 35.956], ["Rh", -0.068, 6.546, 35.956], ["Rh", 4.587, 1.171, 35.956], ["Rh", -0.779, 1.353, 15.225], ["Rh", -0.712, 4.026, 15.291], ["Rh", -0.704, 6.721, 15.331], ["Rh", 3.816, 1.355, 15.3], ["Rh", 3.874, 4.091, 15.418], ["Rh", 3.853, 6.743, 15.261], ["Rh", 1.521, 0.012, 15.294], ["Rh", 1.513, 2.622, 15.212], ["Rh", 1.505, 5.375, 15.319], ["Rh", 6.212, 0.04, 15.379], ["Rh", 6.174, 2.653, 15.453], ["Rh", 6.153, 5.405, 15.454], ["Rh", -1.553, 2.691, 13.076], ["Rh", -1.553, 5.374, 13.087], ["Rh", -1.545, 8.054, 13.052], ["Rh", 3.11, 2.706, 13.055], ["Rh", 3.102, 5.371, 13.052], ["Rh", 7.761, 0.014, 13.053], ["Rh", 0.791, 1.326, 13.001], ["Rh", 0.783, 4.04, 13.008], ["Rh", 0.786, 6.722, 13.04], ["Rh", 5.432, 1.349, 13.072], ["Rh", 5.434, 4.041, 13.101], ["Rh", 5.422, 6.7, 13.053], ["Rh", -2.325, 4.029, 10.882], ["Rh", -2.324, 6.711, 10.866], ["Rh", 2.336, 1.346, 10.861], ["Rh", 2.335, 4.035, 10.84], ["Rh", 2.334, 6.726, 10.86], ["Rh", 6.981, 1.347, 10.862], ["Rh", 0.0, 2.689, 10.846], ["Rh", -0.002, 5.378, 10.855], ["Rh", 4.656, -0.001, 10.859], ["Rh", 4.658, 2.688, 10.874], ["Rh", 4.657, 5.371, 10.86], ["Rh", -0.003, -0.005, 10.842], ["Rh", 3.725, 2.63, 27.22], ["Rh", 3.868, 5.22, 27.025], ["Rh", 3.752, 7.891, 27.264], ["Rh", -0.815, 2.526, 27.106], ["Rh", -0.892, 5.283, 27.083], ["Rh", -0.769, 7.883, 27.235], ["Rh", 6.141, 1.172, 27.14], ["Rh", 6.142, 3.825, 27.075], ["Rh", -3.208, 6.546, 27.082], ["Rh", 1.506, 1.094, 27.172], ["Rh", 1.456, 3.891, 27.013], ["Rh", 1.519, 6.477, 27.183], ["Rh", 4.586, 1.207, 29.429], ["Rh", 4.609, 3.867, 29.387], ["Rh", 4.583, 6.551, 29.402], ["Rh", -0.059, 1.169, 29.401], ["Rh", -0.072, 3.866, 29.364], ["Rh", -0.052, 6.523, 29.403], ["Rh", 2.226, 7.879, 29.426], ["Rh", 6.948, 2.505, 29.392], ["Rh", -2.404, 5.191, 29.367], ["Rh", -2.37, 7.875, 29.43], ["Rh", 2.238, 2.51, 29.395], ["Rh", 2.282, 5.171, 29.414], ["Rh", 0.698, 7.889, 31.606], ["Rh", 5.377, 2.522, 31.59], ["Rh", 5.364, 5.209, 31.596], ["Rh", -3.95, 7.889, 31.597], ["Rh", 0.701, 2.518, 31.589], ["Rh", 0.706, 5.189, 31.594], ["Rh", 3.031, 6.539, 31.605], ["Rh", 7.693, 1.165, 31.602], ["Rh", -1.619, 3.861, 31.591], ["Rh", -1.623, 6.54, 31.595], ["Rh", 3.032, 1.172, 31.605], ["Rh", 3.041, 3.854, 31.595], ["Ta", -0.305, 6.454, 22.59], ["Ta", -0.1, 1.995, 22.694], ["Si", 4.429, 6.533, 20.457], ["N", 3.548, 0.067, 21.775], ["Ta", -2.266, 4.061, 22.431], ["Ta", -3.34, 6.998, 22.395], ["Ta", -2.241, 7.096, 19.704], ["N", 0.025, 1.173, 17.959], ["N", 2.744, 3.752, 20.77], ["N", -0.289, 2.165, 24.833], ["Ta", 3.522, 4.596, 19.066], ["Ta", 2.112, 1.298, 17.579], ["Ta", 2.682, 5.169, 24.801], ["Ta", 2.469, 1.896, 21.7], ["Ta", 4.468, 1.218, 19.597], ["Ta", 7.328, 1.339, 17.563], ["N", 7.112, 1.369, 19.591], ["Ta", 2.765, 7.299, 22.597], ["N", 5.467, 3.343, 23.622], ["Ta", -1.904, 7.472, 25.028], ["Si", 4.495, 2.685, 17.199], ["N", -2.048, 5.818, 23.782], ["Ta", 0.1, 0.973, 19.992], ["Ta", 4.501, 8.029, 24.974], ["Si", 7.049, 1.599, 21.357], ["Ta", 2.039, 7.187, 19.681], ["Ta", 6.797, 4.055, 19.605], ["N", 5.0, 3.103, 18.881], ["N", 2.311, 1.191, 19.688], ["Ta", 4.775, 7.132, 17.702], ["Si", 2.117, 3.878, 17.054], ["N", 5.465, 5.672, 19.112], ["N", -1.962, 5.673, 21.118], ["N", 1.504, 0.628, 23.654], ["Si", 2.368, 6.59, 17.152], ["Ta", 0.092, 5.448, 18.045], ["Si", 4.364, 1.438, 25.462], ["Si", -2.109, 4.021, 17.056], ["N", -0.062, 7.263, 19.077], ["Si", -2.114, 6.742, 17.084], ["Ta", 5.697, 4.98, 24.905], ["N", 1.321, 6.3, 21.391], ["Ta", 4.06, 4.42, 22.305], ["N", 2.709, 3.484, 23.526], ["Ta", 1.108, 7.472, 24.935], ["N", -0.404, 4.034, 19.403], ["Ta", -0.31, 4.372, 24.874], ["Ta", 4.961, 1.438, 22.832], ["Ta", 6.953, 2.194, 24.863], ["N", -0.127, 4.182, 22.702], ["Ta", 1.906, 2.292, 24.919], ["Ta", 0.828, 4.337, 20.876], ["N", 4.335, 6.213, 23.689], ["Si", 4.67, 0.132, 17.227]]}, "run_times": ["r²SCAN relaxation of a bulk crystal, in our DFT code (1 atoms): 6 s on 8 vCPUs (AMD EPYC).", "r²SCAN relaxation of the bulk crystals on their common plane lattice, in our DFT code (1 atoms): 7 s on 8 vCPUs (AMD EPYC).", "melting and quenching of the film with the learned potentials PET-MAD-XS and PET-MAD (174 atoms): 1,637 s on 16 vCPUs (AMD EPYC).", "r²SCAN relaxation of the stack, in our DFT code, 3 runs (174 atoms): 106 to 178 s each on one H100.", "r²SCAN single point, in our DFT code, 19 runs (48 to 174 atoms): 52 to 429 s each on one H100.", "search for the weakest rigid cut with the learned potentials PET-MAD-XS and PET-MAD, 3 runs (174 atoms): 127 to 186 s each on 16 vCPUs (AMD EPYC, Intel Xeon).", "r²SCAN single point, in our DFT code, 11 runs (48 to 60 atoms): 1,857 to 7,881 s each on 16 vCPUs (AMD EPYC, Intel Xeon).", "r²SCAN single point, in our DFT code, in which at least one calculation stopped for want of memory, 5 runs (48 atoms): 769 to 1,639 s each on 16 vCPUs (Intel Xeon).", "r²SCAN relaxation of one of the parted halves, in our DFT code, 2 runs (126 atoms): 36 to 63 s each on one H100.", "PBEsol relaxation of a bulk crystal, in our DFT code (1 atoms): 5 s on 8 vCPUs (AMD EPYC).", "PBEsol single point, in our DFT code, 5 runs (114 to 174 atoms): 38 to 62 s each on one H100.", "RPBE relaxation of a bulk crystal, in our DFT code (1 atoms): 5 s on 8 vCPUs (AMD EPYC).", "RPBE single point, in our DFT code, 5 runs (114 to 174 atoms): 40 to 73 s each on one H100.", "r²SCAN relaxation of one of the parted halves, in our DFT code, 6 runs (48 atoms): 82 to 704 s each on 16 vCPUs (AMD EPYC, Intel Xeon).", "PBEsol single point, in our DFT code, 4 runs (48 to 60 atoms): 381 to 837 s each on 16 vCPUs (AMD EPYC, Intel Xeon).", "RPBE single point, in our DFT code, 4 runs (48 to 60 atoms): 262 to 1,005 s each on 16 vCPUs (AMD EPYC).", "r²SCAN transmission in our DFT code, 3 runs (294 atoms): 201 to 215 s each on one H100.", "PBEsol transmission in our DFT code (294 atoms): 182 s on one H100.", "LAK transmission in our DFT code (294 atoms): 246 s on one H100.", "r²SCAN relaxation of one of the parted halves, in our DFT code (126 atoms): 628 s on 32 vCPUs (Intel Xeon).", "r²SCAN single point, in our DFT code, in which at least one calculation stopped for want of memory: 1,202 s on 32 vCPUs (AMD EPYC)."]}